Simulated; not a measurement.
{"formula": "LuAlO3", "space_group": "P6_3/mmc", "property": "band gap under pressure", "method": {"name": "r²SCAN, from cells of slightly less and more volume with the shape and atoms relaxed, at 0 K", "program": "dft", "known_error": "In our tests of r²SCAN on nine mostly stiff crystals without moments, the gap's dE/d ln V was on average 1.0 eV from the measured one and its dE/dP 7 meV per GPa, though a soft crystal's error per GPa can be many times that."}, "notes": ["The remaining notes are on the crystal's structure and ground state.", "The gap in r²SCAN is typically 20 to 30% too narrow, by our tests."], "caution": "The crystal's structure or ground state is in some doubt; see the notes after the results.", "structure": {"cell": {"a": 3.369, "c": 11.483}, "sites": [["Lu", "2a", 0, 0, 0], ["Al", "2c", "1/3", "2/3", 0.25], ["O", "2b", 0, 0, 0.25], ["O", "4f", "1/3", "2/3", 0.0913]], "relaxed_in": "r²SCAN", "starting_structure": "a calculated one from the Alexandria database"}, "values": {"gap_slope_with_pressure_meV_per_GPa": 28.9, "gap_slope_with_log_volume_eV": -5.76, "least_direct_gap_slope_with_log_volume_eV": -5.72, "hydrostatic_bulk_modulus_GPa": 199}, "ground_state": {"method": "r²SCAN", "program": "dft", "energy_above_hull_meV_per_atom": 83, "band_gap_eV": 4.2, "magnetic_order": "none"}, "notes_on_the_results": {"notes": ["With 2% less and more volume (steps of 0.02 in ln V), and the shape and atoms relaxed, the pressure changes by +4.15 and −3.82 GPa, which is a bulk modulus of 199 GPa. Each 1% of volume changes a by 0.37% and c by 0.25%.", "The r²SCAN gap changes by +115 meV when squeezed and by −116 meV when stretched, so dE/d ln V is −5.76 eV and dE/dP is 28.9 meV per GPa.", "The least direct gap changes by +113 meV when squeezed and by −115 meV when stretched, so its dE/d ln V is −5.72 eV and its dE/dP is 28.7 meV per GPa.", "The remaining notes are on the crystal's structure and ground state.", "Another structure of this formula, one from the Materials Project in space group Pnma, lies 75 meV per atom below the crystal."]}, "run_times": {"this_property": ["r²SCAN relaxation in a fixed cell, 3 runs (10 atoms, 484 k-points): from 9 s (1 step) to 14 s (3 steps) on 4 vCPUs (Intel Xeon), summing to 34 s.", "r²SCAN relaxation in a fixed cell, 2 runs (10 atoms, 484 k-points): 5 s (2 steps) and 7 s (3 steps) on 16 vCPUs (Intel Xeon).", "r²SCAN single point with band energies, 3 runs (10 atoms, 98 k-points, bands at 46 k-points): 7 to 8 s each on 4 vCPUs (Intel Xeon), summing to 22 s.", "Together these used 6.9 vCPU-minutes."]}}